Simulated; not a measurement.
{"formula": "MgNb2O6", "space_group": "Pbcn", "property": "point defect", "of": {"defect": "W on Nb's site"}, "method": {"name": "HSE06 supercell at one k-point, with the atoms relaxed from where r²SCAN left them after a search in PBEsol, and corrected for its size, with r²SCAN's changes of energy in a larger supercell of 288 atoms", "program": "VASP 6.6.1, with our DFT code for the band gap and the permittivities, and pydefect 0.10.1 for the correction", "known_error": "Twenty donors' levels were 0.13 eV from measured ones on average, but the eight deeper than 0.1 eV were 0.3 off and the worst 1.2; those tests had no larger supercell and no relaxation in the hybrid."}, "notes": ["Charges from +1 to −3 were calculated, in a supercell of 144 atoms whose images lie 11.4 Å apart. There, at one mean-value k-point, away from Γ, VASP relaxed 38 defect structures with PBEsol, and then, with r²SCAN, the best at each charge that the defect held. A relaxation stops, often at its first step in the second functional, once it is predicted to gain under 4 meV more in the first or 8 meV in the second, and that gain is counted. One that runs out of steps may have up to 50 meV left. The size correction (after Kumagai and Oba) uses a static permittivity of 14 to 32 by axis.", "Where W has a partly filled d or f shell, its levels are less sure, since its starting structures and spins come from semilocal functionals, and a hybrid too can misplace such a shell.", "Each charge's spin was chosen at a k-point that splits degenerate levels, and in PBEsol unless another came close there, so a higher one may be the true one. Only the nearest neighbours are listed, so longer bonds may be left out.", "Spin–orbit coupling is left out, though it is strong in the 5d shell of W, so any level or spin that involves that shell is less sure.", "The remaining notes are on the crystal's structure and ground state.", "In a wide-gap oxide of Ti, V, Nb, Ta, Mo or W, the gap in r²SCAN is typically 0 to 15% below the measured edge of absorption, by our tests."], "caution": "Some of these results are doubtful; see the notes after them.", "values": {"host_band_gap_eV": 5.31, "stable_charges": [1, 0, -1, -3], "further_charges_may_be_stable": true, "transition_levels": [{"charges": "+1/0", "above_valence_band_eV": 3.86, "below_conduction_band_eV": 1.45}, {"charges": "0/-1", "above_valence_band_eV": 4.57, "below_conduction_band_eV": 0.74}, {"charges": "-1/-3", "above_valence_band_eV": 4.8, "below_conduction_band_eV": 0.51}], "capture_of_a_carrier": {"charge_before": 0, "captures": "hole", "zero_phonon_line_eV": 3.86, "relaxation_energy_eV": 1.11, "mean_phonon_energy_meV": 86, "huang_rhys_factor": 12.9, "classical_barrier_to_nonradiative_capture_eV": 1.7, "emission_peak_if_radiative_eV": 2.75, "emission_width_at_300_K_eV": 0.76}}, "structure": {"cell": {"a": 14.218, "b": 5.716, "c": 5.028}, "sites": [["Mg", "4c", 0, 0.1655, 0.25], ["Nb", "8d", 0.1597, 0.3161, 0.748], ["O", "8d", 0.0793, 0.1154, 0.5904], ["O", "8d", 0.0958, 0.3948, 0.0714], ["O", "8d", 0.2444, 0.375, 0.4202]], "relaxed_in": "r²SCAN", "starting_structure": "a measured one from the Crystallography Open Database"}, "ground_state": {"method": "r²SCAN", "program": "our DFT code", "energy_above_hull_meV_per_atom": 0, "magnetic_order": "none"}, "notes_on_the_results": {"notes": ["VASP then relaxed the perfect cell and five of the defect's structures in HSE06, on the same lattice. The perfect cell's atoms moved by up to 0.03 Å, which gained 0.37 eV, and the defect's structures were given the same moves beforehand. The valence-band top is the perfect cell's highest level, moved by r²SCAN's step from its k-point to the true top. The gap of 5.31 eV is HSE06's by our DFT code on r²SCAN's structure, plus the 0.11 eV by which relaxing widened it at the cell's k-point.", "With r²SCAN, VASP also relaxed the states that are stable or nearly so in a larger supercell, of 288 atoms whose images lie 15.2 Å apart, and corrected them likewise. That changed their energies by −0.01 eV at +1, 0.00 eV at 0, −0.03 eV at −1, −0.03 eV at −2 and −0.07 eV at −3. HSE06 wasn't run in that cell, and its energies at those charges are given the same changes.", "As the Fermi level rises through the gap, the defect's charge goes from +1 to 0, then −1, then −3. (+1/0) lies 3.86 eV above the valence-band top and 1.45 eV below the conduction-band bottom. (0/−1) lies 4.57 eV above the valence-band top and 0.74 eV below the conduction-band bottom. (−1/−3) lies 4.80 eV above the valence-band top and 0.51 eV below the conduction-band bottom. It takes more than one electron at once, but there the charge −2 lies 0.07 eV higher, so near that a negative U isn't shown.", "Counting from the valence-band top, the study from r²SCAN's energies, in HSE06's gap of 5.20 eV on r²SCAN's structure, has (+1/0) at 4.01 eV; (0/−1) at 4.61 eV; (−1/−2) at 4.71 eV; (−2/−3) at 4.76 eV. Not all of that study's levels are settled.", "At a charge of +1, it has 5 O at 1.76 to 1.99 Å, where Nb had 5 O at 1.79 to 2.07 Å. At a charge of 0, with one unpaired electron and 81% of the atoms' spin on one W, it has 5 O at 1.77 to 2.03 Å, where Nb had 5 O at 1.79 to 2.07 Å. At a charge of −1, with two unpaired electrons and 86% of the atoms' spin on one W and one Nb, it has 5 O at 1.78 to 2.03 Å, where Nb had 5 O at 1.79 to 2.07 Å. At a charge of −3, it has 6 O at 1.94 to 2.21 Å, where Nb had 5 O at 1.79 to 2.07 Å, and lies 0.3 Å off the site.", "The defect's own relaxation in HSE06 gained 0.01 eV at +1, 0.01 eV at 0, 0.18 eV at −1, 0.19 eV at −2 and 0.05 eV at −3.", "At a charge of 0 the defect can capture a hole from the valence-band top, which frees 3.86 eV. The atoms then move, by 1.9 amu^½ Å in mass-weighted distance, and give 1.11 eV to phonons, so the emission peaks at 2.75 eV. Of that relaxation, 0.30 eV is the correction for the cell's size, mostly for the ions' polarisation beyond it. The motion and its forces are only those within the cell. By the forces that set off that motion, the phonons' mean energy is 86 meV, and so the Huang–Rhys factor is 13. That makes the band 0.73 eV wide at half its height in the cold, and 0.76 eV at 300 K. The two states' parabolas cross 1.7 eV up, which is the classical barrier to capture without light. Any error in HSE06's gap passes into these energies. Stiff modes rule the phonons' mean energy, so the Huang–Rhys factor is a lower bound. This isn't the light of a transition within W's own d or f shells, which wasn't calculated. In our one test, HSE06 put the emission of C in GaN 0.6 eV too low.", "In r²SCAN another spin lay about as low at a charge of −1. The hybrid may not have been run with that spin, so such a charge may be more stable than it seems here.", "In the study in r²SCAN, the last electron at a charge of −1 and −3 is bound hardly more deeply, if at all, than one that traps itself in the perfect crystal, which gains 0.65 eV with its self-interaction avoided. So it may belong or pass to the host, and those charges may not be stable. In such a compound of Nb, HSE06's gap may be too wide as well as too narrow, and the levels' depths err with it."]}, "run_times": {"this_property": ["Our DFT code, r²SCAN single point (36 atoms, 24 k-points): 10 s on 4 vCPUs (AMD EPYC 9R45).", "Our DFT code, HSE06 single point with band energies (36 atoms, 18 k-points, bands at 6 k-points): 3.7 min on 16 vCPUs (AMD EPYC).", "Our DFT code, r²SCAN single point with band energies (36 atoms, 50 k-points, bands at 4 k-points): 7 s on 16 vCPUs (AMD EPYC).", "Our DFT code, r²SCAN DFPT Γ-point phonons, permittivity and Born charges with their ground state (36 atoms, 24 k-points, further k-points of its own for the field's response): 1.8 min on 16 vCPUs (Intel Xeon).", "pydefect, finite-size charge corrections, 49 runs: 2 to 6 s each on 4 vCPUs, summing to 2.5 min.", "Its runs, timed or not, include those on the perfect crystal, and the semilocal search for the defect's structures."]}}